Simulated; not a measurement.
{"property": "formation energy and charge levels of a defect in a 2D semiconductor or insulator", "host": "monolayer ZrS₂ (1T)", "formula": "ZrS2", "defect": "Sn on a site of S", "symbol": "Sn_S", "series": ["Atoms on a site of S, in monolayer ZrS₂, with what is put in changing", "Monolayers with Sn on the site of an anion, with the host changing"], "method": "Plane-wave PAW DFT in our DFT code, on a free-standing monolayer that repeats only in its plane, with no symmetry and no vibrations. r²SCAN+rVV10 made 82 rough relaxations in a cell of 36 sites at one k-point, from different sites, remade bonds, random moves and net spins, and from the lowest neutral shapes among 120 relaxations in a learned potential. The search had no starts from the learned potential PET-MAD. In 3,051 other cases its starts gave a neutral form over 0.1 eV (4% of a typical gap) below the other first starts' in 1.0%, and such a form of another defect in 2.4%. That test covered only neutral states. r²SCAN+rVV10 relaxed the lowest few at each charge in the main cell of 108 sites at Γ, and HSE06, which has no dispersion here, relaxed the lowest few of those, and each charge's shape at the next. r²SCAN+rVV10 also tried HSE06's lowest. rev-vdW-DF2 relaxed only r²SCAN+rVV10's lowest, or failing that HSE06's. Each of these three functionals has its own lattice, which is held. Forces were brought under 0.025 eV/Å. The charges from −2 to +2 were tried. The screened hybrid is a single point on HSE06's structure. It is r²SCAN with a share of exact exchange that follows the sheet's calculated screening, from 9% at short range to 100% at long range. Spin–orbit coupling is only in the values that name it, which are single points with any moment along the normal. Each listed charge's lowest state in the main cell was tested by our DFT code's search for lower electronic states. A charged cell is corrected to a lone defect by our own form of the dielectric-slab correction (after Komsa and others, Phys. Rev. X 4, 031044), with r²SCAN+rVV10's static polarisabilities and the far atoms' potentials.", "lab_check_and_known_error": "This kind missed its lab check for levels, sites and ionisation energies, and passed it for the type of doping. The levels were measured by tunnelling in Mo and W dichalcogenides on substrates, while these sheets are free, and are themselves uncertain by 0.1 to 0.35 eV. With spin–orbit shifts added, HSE06's one-electron levels missed 21 measured depths by 0.30 eV on average (14% of the gap, against a mark of 10%), mostly by being shallower, and ordered 87% of clearly different pairs rightly. Its charge transition levels missed 12 by 0.29 eV (15%), the screened hybrid's by 0.27 (14%), and both ordered only 55% rightly. HSE06 had the measured type of doping in 24 of 26 cases, and the site, shape or spin in 10 of 14, some of them measured on thicker crystals, and two hosts' ionisation energies missed by 3% on average. Before doubtful measurements were set aside those were 25 of 29, 10 of 15 and, for three hosts, 6%. No formation energy was checked against a measurement. In r²SCAN+rVV10, and mostly in Mo and W dichalcogenides, a cell about twice as large moved formation energies and levels by 0.02 eV on average (under 1% of the mean energy or gap), though a shallow carrier's can move by 0.2. In that functional VASP repeated 49 formation energies to 0.02 eV on average (0.7% of their mean size), and 99 levels to under 0.01 eV (0.3% of the gap). In 59 cases from across this kind, a search with three times the starts found an HSE06 state that was over 0.1 eV lower (4% of a typical gap) at 10 of 195 charges, by up to 0.85 eV, though at none in a Mo or W dichalcogenide.", "definitions": "A defect counts as named while its guests stay near their sites and no other atom leaves its own by most of a bond. Other defects of the same atoms, such as swaps, weren't searched in full. Charge transition levels are thermodynamic, between the lowest shapes and spins found at each charge, and include the weakly screened energy of charging a sheet in vacuum. Of the band gaps, only the screened hybrid's and G₀W₀'s have that energy too, so a level just beyond another method's edge (a negative depth) can be inside a free sheet's gap. The screened hybrid's depths can be a few tenths of an eV too large, as its gap is mostly wider than G₀W₀'s and lacks spin–orbit coupling. A substrate or a dielectric would narrow the gap, and make donors and acceptors shallower. A carrier spreads over the cell if its mean weight on the outer half of the atoms is over 60% of that on all. A charge that is only such a carrier isn't counted, and a method that doesn't hold a charge has no value for its levels. A defect that is positive at mid-gap acts as a donor, and one that is negative as an acceptor, while a neutral one may still be a deep trap. There two charges are given where a level lies within 0.1 eV, and a neutral defect's spread carrier counts as given up. The screening length is 2π times the in-plane polarisability. One-electron levels are Kohn–Sham eigenvalues above that method's valence band, aligned by the far atoms with no charge correction. They're among the ten bands on either side of the last filled one, less those that spread over the cell. Without spin or spin–orbit coupling each holds two electrons. HSE06's solid reservoirs have r²SCAN+rVV10's cells, which are scaled to its own minimum unless they hold layers, chains or molecules. In a limit that is rich in one of the host's elements, the monolayer sets the other's, and no further compound is considered. A method in which the monolayer is unstable against its elements has no such limits. Heights count from the bent sheet, and nearest atoms are in Å from the defect's middle, with z along the normal. Moments are Hirshfeld's. A small v is a vacancy.", "notes": ["Sn_S(0) has another spin within 0.05 eV in HSE06, so its spin is undecided.", "The charge +3 wasn't tried, and may be stable too.", "In the screened hybrid the charge -2 is stable over less than 0.15 eV, which is within the method's error."], "host_values": {"lattice_constants_Å": {"HSE06": [3.678], "r²SCAN+rVV10": [3.678], "rev-vdW-DF2": [3.664]}, "bonds_in_HSE06_Å": {"Zr–S": [2.56]}, "band_gap_eV": {"HSE06": 2.05, "screened hybrid": 2.86, "r²SCAN+rVV10": 1.54, "rev-vdW-DF2": 1.14, "r²SCAN+rVV10 with spin–orbit coupling": 1.49, "G₀W₀ from r²SCAN, on HSE06's structure": 2.77}, "valence_band_from_the_vacuum_eV": {"HSE06": -7.11, "screened hybrid": -7.51, "r²SCAN+rVV10": -6.8, "rev-vdW-DF2": -6.59, "r²SCAN+rVV10 with spin–orbit coupling": -6.76}, "static_screening_length_in_r²SCAN+rVV10_Å": 122.3, "carriers_trapped_by_the_perfect_sheet": {"about": "In the same cells and methods, the sheet with no defect was searched for a pair of holes or of electrons that traps itself, from joined atoms and broken bonds, and in HSE06 for a single carrier, from a few distortions. A positive depth means that they are lower trapped than in the band, and a negative one that the state is metastable. No barrier to trapping was calculated, and none of this was checked against a measurement.", "states": [{"carriers": "two holes", "structure_in_HSE06": "Of the host's atoms, these have drawn together: S–S from 3.68 to 2.08 Å. Of the host's atoms, these have drawn apart: S–Zr from 2.56 to 3.67 Å (×2). The sheet bends by 0.3 Å across the cell.", "transition": "(+2/0)", "above_the_valence_band_eV": {"HSE06": -0.04, "screened hybrid": 0.24, "r²SCAN+rVV10": -0.44}}]}, "formation_energy_eV_per_formula_unit": {"HSE06": -5.29, "r²SCAN+rVV10": -5.19, "rev-vdW-DF2": -4.7}}, "formation_energy_when_neutral_eV": {"caution": "Some of these results are doubtful; see the notes after them.", "from α-Sn and α-S": {"HSE06": 3.97, "r²SCAN+rVV10": 3.76, "rev-vdW-DF2": 3.01}, "on the two limits": "They are lower bounds, since a guest's own compounds with the host's elements may form first, which can raise them by several eV.", "Zr-rich, with Sn from α-Sn": {"HSE06": 1.32, "r²SCAN+rVV10": 1.16, "rev-vdW-DF2": 0.66}, "S-rich, with Sn from α-Sn": {"HSE06": 3.97, "r²SCAN+rVV10": 3.76, "rev-vdW-DF2": 3.01}, "notes_on_the_results": {"caution": ["A carrier spreads over the cell, so this value depends on the cell's size. In r²SCAN+rVV10 it moves by +0.20 eV from Γ to the zone's boundary."]}}, "charge_with_the_Fermi_level_at_mid_gap": {"HSE06": "+2", "screened hybrid": "+2", "r²SCAN+rVV10": "+2", "rev-vdW-DF2": "+2 or +1"}, "charges_stable_within_the_gap": {"HSE06": [2, 1, 0], "screened hybrid": [2, 1, 0, -1, -2]}, "charge_transition_levels": [{"transition": "(+2/+1)", "caution": "Some of these results are doubtful; see the notes after them.", "from_the_vacuum_eV": {"HSE06": -5.59, "screened hybrid": -5.59, "r²SCAN+rVV10": -5.76, "rev-vdW-DF2": -5.94, "r²SCAN+rVV10 with spin–orbit coupling": -5.76}, "above_the_valence_band_eV": {"HSE06": 1.52, "screened hybrid": 1.91, "r²SCAN+rVV10": 1.04, "rev-vdW-DF2": 0.65, "r²SCAN+rVV10 with spin–orbit coupling": 1.0}, "below_the_conduction_band_eV": {"HSE06": 0.54, "screened hybrid": 0.95, "r²SCAN+rVV10": 0.5, "rev-vdW-DF2": 0.49, "r²SCAN+rVV10 with spin–orbit coupling": 0.5}, "notes_on_the_results": {"caution": ["A carrier spreads over the cell, so this is a shallow, band-like level whose depth is mostly set by the cell's size, above all in the screened hybrid. In r²SCAN+rVV10 it moves by +0.06 eV from Γ to the zone's boundary."]}}, {"transition": "(+1/0)", "caution": "Some of these results are doubtful; see the notes after them.", "from_the_vacuum_eV": {"HSE06": -5.29, "screened hybrid": -5.29, "r²SCAN+rVV10": -5.46, "rev-vdW-DF2": -5.64, "r²SCAN+rVV10 with spin–orbit coupling": -5.46}, "above_the_valence_band_eV": {"HSE06": 1.82, "screened hybrid": 2.22, "r²SCAN+rVV10": 1.34, "rev-vdW-DF2": 0.95, "r²SCAN+rVV10 with spin–orbit coupling": 1.3}, "below_the_conduction_band_eV": {"HSE06": 0.23, "screened hybrid": 0.64, "r²SCAN+rVV10": 0.2, "rev-vdW-DF2": 0.19, "r²SCAN+rVV10 with spin–orbit coupling": 0.2}, "notes_on_the_results": {"caution": ["A carrier spreads over the cell, so this is a shallow, band-like level whose depth is mostly set by the cell's size, above all in the screened hybrid. In r²SCAN+rVV10 it moves by +0.03 eV from Γ to the zone's boundary."]}}, {"transition": "(0/-1)", "caution": "Some of these results are doubtful; see the notes after them.", "from_the_vacuum_eV": {"HSE06": -4.65, "screened hybrid": -4.88, "r²SCAN+rVV10": -4.55, "r²SCAN+rVV10 with spin–orbit coupling": -4.58}, "above_the_valence_band_eV": {"HSE06": 2.46, "screened hybrid": 2.63, "r²SCAN+rVV10": 2.25, "r²SCAN+rVV10 with spin–orbit coupling": 2.18}, "below_the_conduction_band_eV": {"HSE06": -0.4, "screened hybrid": 0.23, "r²SCAN+rVV10": -0.71, "r²SCAN+rVV10 with spin–orbit coupling": -0.69}, "notes_on_the_results": {"caution": ["A carrier spreads over the cell at one of the two charges, so this value depends on the cell's size. In r²SCAN+rVV10 it moves by -0.28 eV from Γ to the zone's boundary. At the charge -1 the carrier is lower when spread over the cell in r²SCAN+rVV10, where a higher state that holds it is counted. In HSE06 the charge -1 is never the lowest (negative U)."]}}, {"transition": "(-1/-2)", "caution": "Some of these results are doubtful; see the notes after them.", "from_the_vacuum_eV": {"HSE06": -4.69, "screened hybrid": -4.72, "r²SCAN+rVV10": -4.73, "r²SCAN+rVV10 with spin–orbit coupling": -4.74}, "above_the_valence_band_eV": {"HSE06": 2.42, "screened hybrid": 2.78, "r²SCAN+rVV10": 2.07, "r²SCAN+rVV10 with spin–orbit coupling": 2.02}, "below_the_conduction_band_eV": {"HSE06": -0.37, "screened hybrid": 0.08, "r²SCAN+rVV10": -0.53, "r²SCAN+rVV10 with spin–orbit coupling": -0.52}, "notes_on_the_results": {"caution": ["At the charge -1 the carrier is lower when spread over the cell in r²SCAN+rVV10, where a higher state that holds it is counted. At the charge -2 the carrier is lower when spread over the cell in r²SCAN+rVV10, where a higher state that holds it is counted. In HSE06 the charge -1 is never the lowest (negative U)."]}}, {"transition": "(0/-2)", "caution": "Some of these results are doubtful; see the notes after them.", "from_the_vacuum_eV": {"HSE06": -4.67, "screened hybrid": -4.8, "r²SCAN+rVV10": -4.64, "rev-vdW-DF2": -4.61, "r²SCAN+rVV10 with spin–orbit coupling": -4.66}, "above_the_valence_band_eV": {"HSE06": 2.44, "screened hybrid": 2.71, "r²SCAN+rVV10": 2.16, "rev-vdW-DF2": 1.98, "r²SCAN+rVV10 with spin–orbit coupling": 2.1}, "below_the_conduction_band_eV": {"HSE06": -0.38, "screened hybrid": 0.15, "r²SCAN+rVV10": -0.62, "rev-vdW-DF2": -0.84, "r²SCAN+rVV10 with spin–orbit coupling": -0.61}, "notes_on_the_results": {"caution": ["A carrier spreads over the cell at one of the two charges, so this value depends on the cell's size. In r²SCAN+rVV10 it moves by -0.14 eV from Γ to the zone's boundary. At the charge -2 the carrier is lower when spread over the cell in r²SCAN+rVV10, where a higher state that holds it is counted."]}}], "agreement_of_the_methods": "HSE06, r²SCAN+rVV10 and rev-vdW-DF2 agree on the sign of the formation energy from the elements, and span 0.96 eV, or 24% of the largest. HSE06, screened hybrid, r²SCAN+rVV10 and rev-vdW-DF2 agree on its charge at mid-gap, though a level lies close to there. From the vacuum, the 4 functionals' (+2/+1) levels span 0.35 eV, or 17% of HSE06's gap. From the vacuum, the 4 functionals' (+1/0) levels span 0.35 eV, or 17% of HSE06's gap. From the vacuum, the 3 functionals' (0/-1) levels span 0.33 eV, or 16% of HSE06's gap. From the vacuum, the 3 functionals' (-1/-2) levels span 0.04 eV, or 2% of HSE06's gap. From the vacuum, the 4 functionals' (0/-2) levels span 0.19 eV, or 9% of HSE06's gap.", "states": [{"charge": 2, "method": "HSE06", "net_spin_μB": 0, "structure": "One Sn lies 1.00 Å outwards and 1.28 Å sideways from a site of S, with 2 S at 2.67 Å and 2 Zr at 3.40 Å. From it, that site's other neighbours are 1 Zr at 4.45 Å. The sheet bends by 0.5 Å across the cell.", "Bader_charges_e": ["Sn +0.52"], "one_electron_levels_in_the_gap_eV": {"HSE06": ["0.91: filled, 39% on Sn, 36% on Zr, 25% on S"], "r²SCAN+rVV10 with spin–orbit coupling": ["0.71 (×2): filled"]}, "charge_correction_eV": 1.88, "nearest_atoms": ["Sn 0.55 -0.32 2.05", "S 1.22 -2.69 1.02", "S 2.94 0.29 1.03", "Zr -2.60 1.51 -0.50", "Zr 1.39 1.44 -0.73", "Zr -0.55 -1.92 -0.74", "S -2.21 -2.70 1.05", "S 1.23 3.27 1.05", "S -4.08 0.35 1.16", "S -2.34 3.37 1.16", "S -0.62 2.45 -1.80", "S -2.43 -0.68 -1.80", "Zr 3.18 -1.83 -0.50"], "next_states_found": [{"higher_by_eV": {"HSE06": 0.03}, "net_spin_μB": 0, "structure": "One Sn lies 0.97 Å outwards and 1.20 Å sideways from a site of S, with 2 S at 2.67 Å and 1 Zr at 3.14 Å. From it, that site's other neighbours are 2 Zr at 4.00 Å. The sheet bends by 0.5 Å across the cell."}]}, {"charge": 1, "method": "HSE06", "net_spin_μB": 1, "structure": "One Sn lies 0.99 Å outwards and 1.29 Å sideways from a site of S, with 2 S at 2.66 Å and 2 Zr at 3.37 Å. From it, that site's other neighbours are 1 Zr at 4.45 Å. The sheet bends by 0.4 Å across the cell.", "Bader_charges_e": ["Sn +0.48"], "electrons_spread_over_the_cell": 1, "one_electron_levels_in_the_gap_eV": {"HSE06": ["0.85: up, filled, 40% on Sn, 35% on Zr, 25% on S", "0.86: down, filled, 41% on Sn, 34% on Zr, 25% on S"], "r²SCAN+rVV10 with spin–orbit coupling": ["0.66 (×2): filled"]}, "charge_correction_eV": 0.52, "nearest_atoms": ["Sn 0.56 -0.32 2.07", "S 1.22 -2.70 1.08", "S 2.95 0.30 1.08", "Zr -2.60 1.50 -0.47", "Zr 1.39 1.44 -0.68", "Zr -0.55 -1.92 -0.69", "S 1.23 3.27 1.09", "S -2.22 -2.70 1.09", "S -2.34 3.37 1.18", "S -4.09 0.35 1.18", "S -0.62 2.45 -1.77", "S -2.43 -0.69 -1.77", "Zr 3.18 -1.84 -0.44"], "next_states_found": [{"higher_by_eV": {"HSE06": 0.04}, "net_spin_μB": 1, "structure": "One Sn lies 0.96 Å outwards and 1.20 Å sideways from a site of S, with 2 S at 2.67 Å and 1 Zr at 3.12 Å. From it, that site's other neighbours are 2 Zr at 3.99 Å. The sheet bends by 0.5 Å across the cell."}]}, {"charge": 0, "method": "HSE06", "net_spin_μB": 2, "structure": "One Sn lies 0.97 Å outwards and 1.28 Å sideways from a site of S, with 2 S at 2.66 Å and 2 Zr at 3.35 Å. From it, that site's other neighbours are 1 Zr at 4.44 Å. The sheet bends by 0.4 Å across the cell.", "largest_moments_μB": ["Zr 0.06", "Zr 0.06", "Zr 0.05", "Zr 0.05", "Zr 0.05", "Zr 0.05", "Zr 0.05"], "Bader_charges_e": ["Sn +0.43"], "electrons_spread_over_the_cell": 2, "one_electron_levels_in_the_gap_eV": {"HSE06": ["0.80: up, filled, 41% on Sn, 34% on Zr, 25% on S", "0.81: down, filled, 42% on Sn, 33% on Zr, 25% on S"], "r²SCAN+rVV10 with spin–orbit coupling": ["0.61 (×2): filled"]}, "nearest_atoms": ["Sn 0.56 -0.32 2.08", "S 1.22 -2.71 1.11", "S 2.95 0.30 1.12", "Zr -2.61 1.50 -0.45", "Zr -0.55 -1.93 -0.65", "Zr 1.40 1.44 -0.65", "S 1.24 3.28 1.11", "S -2.22 -2.71 1.11", "S -2.35 3.38 1.20", "S -4.10 0.35 1.20", "S -0.61 2.44 -1.74", "S -2.42 -0.69 -1.74", "Zr 3.18 -1.84 -0.39"], "next_states_found": [{"higher_by_eV": {"HSE06": 0.02}, "net_spin_μB": 0, "structure": "One Sn lies 0.96 Å outwards and 1.27 Å sideways from a site of S, with 2 S at 2.66 Å and 2 Zr at 3.33 Å. From it, that site's other neighbours are 1 Zr at 4.43 Å. The sheet bends by 0.4 Å across the cell."}, {"higher_by_eV": {"HSE06": 0.3}, "net_spin_μB": 2, "structure": "One Sn lies 0.75 Å outwards from a site of S, with 3 Zr at 3.18 and 3.20 (×2) Å. The sheet bends by 0.2 Å across the cell."}]}, {"charge": -1, "method": "HSE06", "net_spin_μB": 1, "structure": "One Sn lies 0.65 Å outwards and 0.11 Å sideways from a site of S, with 3 Zr at 2.87 and 3.07 (×2) Å.", "largest_moments_μB": ["Sn 0.48", "Zr 0.25"], "Bader_charges_e": ["Sn -0.47"], "one_electron_levels_in_the_gap_eV": {"HSE06": ["1.01: up, filled, 50% on Sn, 29% on Zr, 21% on S", "1.27: up, filled, 37% on Zr, 35% on Sn, 28% on S", "1.42: up, filled, 43% on Zr, 29% on Sn, 28% on S", "1.21: down, filled, 42% on Sn, 34% on Zr, 23% on S", "1.57: down, filled, 45% on Zr, 27% on S, 27% on Sn"], "r²SCAN+rVV10 with spin–orbit coupling": ["0.82: filled", "0.93: filled", "1.08: filled", "1.22: filled", "1.33: filled"]}, "charge_correction_eV": 0.43, "nearest_atoms": ["Sn 0.00 0.00 2.02", "Zr -0.01 -2.12 0.08", "Zr -1.86 0.93 -0.24", "Zr 1.85 0.93 -0.24", "S 1.80 3.01 1.33", "S -1.81 3.01 1.33", "S 1.84 -1.24 -1.48", "S -1.86 -1.24 -1.48", "S 1.88 -3.26 1.47", "S -1.90 -3.26 1.47", "S 3.68 -0.08 1.36", "S -3.69 -0.08 1.37", "S -0.01 2.04 -1.58"]}, {"charge": -2, "method": "HSE06", "net_spin_μB": 0, "structure": "One Sn lies 0.60 Å outwards from a site of S, with 3 Zr at 2.84 Å. The sheet bends by 0.1 Å across the cell.", "Bader_charges_e": ["Sn -0.81"], "one_electron_levels_in_the_gap_eV": {"HSE06": ["1.20: filled, 38% on Sn, 37% on Zr, 25% on S", "1.45 (×2): filled, 42% on Zr, 34% on Sn, 24% on S"], "r²SCAN+rVV10 with spin–orbit coupling": ["0.94 (×2): filled", "1.19 (×2): filled", "1.28 (×2): filled"]}, "charge_correction_eV": 1.76, "nearest_atoms": ["Sn 0.00 0.00 2.16", "Zr 0.00 -2.07 0.21", "Zr 1.79 1.03 0.21", "Zr -1.79 1.03 0.21", "S 1.84 -1.07 -1.27", "S 0.00 2.13 -1.27", "S -1.84 -1.06 -1.27", "S 3.77 -0.02 1.56", "S 1.87 3.28 1.56", "S -1.87 3.28 1.56", "S 1.90 -3.26 1.56", "S -1.90 -3.26 1.56", "S -3.77 -0.02 1.56"]}], "lowest_neutral_shapes_of_the_search": [{"method": "r²SCAN+rVV10, roughly, in the small cell", "above_the_lowest_eV": 0.0, "net_spin_μB": 0, "structure": "One Sn lies 0.88 Å outwards and 1.21 Å sideways from a site of S, with 2 S at 2.68 and 2.73 Å and 2 Zr at 3.23 and 3.27 Å. From it, that site's other neighbours are 1 Zr at 4.29 Å."}, {"method": "r²SCAN+rVV10, roughly, in the small cell", "above_the_lowest_eV": 0.1, "net_spin_μB": 0, "structure": "One Sn lies 0.97 Å outwards and 1.27 Å sideways from a site of S, with 2 S at 2.62 and 2.68 Å and 1 Zr at 3.09 Å. From it, that site's other neighbours are 2 Zr at 3.99 and 4.10 Å."}], "run_times": ["r²SCAN+rVV10 single point in our DFT code (36 atoms): 11 s on 4 vCPUs (AMD EPYC).", "r²SCAN+rVV10 rough relaxations of the search, up to eight in turn, in our DFT code, 22 runs (36 atoms): 59 to 645 s each on 4 vCPUs (AMD EPYC 9755).", "relaxations with a learned potential, and not DFT (36 atoms): 3 s on one shared H100.", "r²SCAN+rVV10 single point in our DFT code, 7 runs (108 atoms): 29 to 170 s each on 16 vCPUs (AMD EPYC, AMD EPYC 9755).", "r²SCAN+rVV10 relaxation in our DFT code, 16 runs (108 atoms): 116 to 493 s each on 16 vCPUs (AMD EPYC 9755, Intel Xeon 6975P-C).", "HSE06 single point in our DFT code (108 atoms): 15 s on one H200.", "HSE06 relaxation in our DFT code, 13 runs (108 atoms): 11 to 29 s each on one H100.", "HSE06 search for a lower electronic state in our DFT code, 8 runs (108 atoms): 32 to 82 s each on one H100.", "r²SCAN+rVV10 search for a lower electronic state in our DFT code, 9 runs (108 atoms): 256 to 1,225 s each on 16 vCPUs (AMD EPYC 9755, Intel Xeon 6975P-C).", "screened hybrid single point in our DFT code (108 atoms): 24 s on one H100.", "screened hybrid single point with a search for a lower electronic state in our DFT code, 5 runs (108 atoms): 41 to 130 s each on one H100.", "rev-vdW-DF2 single point in our DFT code (108 atoms): 21 s on 16 vCPUs (AMD EPYC).", "rev-vdW-DF2 relaxation with a search for a lower electronic state in our DFT code, 5 runs (108 atoms): 101 to 862 s each on 16 vCPUs (AMD EPYC 9755, Intel Xeon 6975P-C).", "r²SCAN+rVV10 spin–orbit single point in our DFT code (108 atoms): 16 s on one H200.", "r²SCAN+rVV10 spin–orbit single point with a search for a lower electronic state in our DFT code, 5 runs (108 atoms): 17 to 45 s each on one H100."]}